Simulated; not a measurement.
{"formula": "RbHSO4", "space_group": "P2_1/c", "property": "electric field gradients and quadrupole couplings", "method": {"name": "r²SCAN", "program": "dft", "known_error": "In our tests on 74 crystals, 83 quadrupole couplings of various elements lay typically 10% from the measured ones, and within 25% four times in five, though small ones can be far off."}, "notes": ["The gradients are for atoms at rest. Vzz is the tensor's principal value of largest size. A coupling is the size of eQVzz/h, for the isotope's tabulated quadrupole moment Q (Stone, IAEA, INDC(NDS)-0833, 2021). A site's number counts its element's sites in the structure's order.", "Our tests had no ²H. Where water or a CH₃, NH₃ or NH₄ group turns, a measured coupling is an average, and can be far smaller.", "The remaining notes are on the crystal's structure and ground state.", "The gap in r²SCAN is typically 20 to 30% too narrow, by our tests."], "caution": "Some of these results are doubtful; see the notes after them.", "structure": {"cell": {"a": 7.435, "b": 7.801, "c": 7.492, "beta": 108.77}, "sites": [["Rb", "4e", 0.201, 0.1256, 0.1968], ["H", "4e", 0.3836, 0.6971, 0.932], ["S", "4e", 0.2505, 0.6242, 0.2077], ["O", "4e", 0.097, 0.7532, 0.6334], ["O", "4e", 0.2028, 0.0126, 0.816], ["O", "4e", 0.3302, 0.559, 0.0649], ["O", "4e", 0.4245, 0.7278, 0.3428]], "relaxed_in": "r²SCAN", "starting_structure": "a calculated one from the Materials Cloud three-dimensional crystals database, as copied in the data set Massive Atomic Diversity"}, "values": {"sites": {"Rb": {"Vzz_1e21_V_per_m2": 1.04, "asymmetry": 0.76, "Vzz_axis": "at 27° to its shortest bond (to O)", "isotope": "87Rb", "quadrupole_coupling_size_MHz": 3.36, "highest_NQR_line_MHz": 1.84}, "H": {"Vzz_1e21_V_per_m2": 2.52, "asymmetry": 0.15, "isotope": "2H", "quadrupole_coupling_size_MHz": 0.174, "highest_NQR_line_MHz": 0.137}, "S": {"Vzz_1e21_V_per_m2": 5.51, "asymmetry": 0.27, "isotope": "33S", "quadrupole_coupling_size_MHz": 9.25, "highest_NQR_line_MHz": 4.68}, "O1": {"Vzz_1e21_V_per_m2": 12.8, "asymmetry": 0.13, "isotope": "17O", "quadrupole_coupling_size_MHz": 7.9, "highest_NQR_line_MHz": 2.36}, "O2": {"Vzz_1e21_V_per_m2": 12.8, "asymmetry": 0.13, "isotope": "17O", "quadrupole_coupling_size_MHz": 7.93, "highest_NQR_line_MHz": 2.37}, "O3": {"Vzz_1e21_V_per_m2": 13.2, "asymmetry": 0.1, "isotope": "17O", "quadrupole_coupling_size_MHz": 8.18, "highest_NQR_line_MHz": 2.45}, "O4": {"Vzz_1e21_V_per_m2": 14.5, "asymmetry": 0.9, "isotope": "17O", "quadrupole_coupling_size_MHz": 8.98, "highest_NQR_line_MHz": 2.41}}}, "ground_state": {"method": "r²SCAN", "program": "dft", "energy_above_hull_meV_per_atom": 0, "magnetic_order": "none"}, "notes_on_the_results": {"notes": ["Where the asymmetry is near 1, Vzz's sign and axis say little."]}, "run_times": {"this_property": ["r²SCAN single point with electric field gradients (28 atoms, 96 k-points): 11 s on 16 vCPUs (AMD EPYC)."]}}